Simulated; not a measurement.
{"step": "Ta((CH3)3CNH)(NH)* → Ta(NH)* + (CH3)3CNH*", "face": "ε-TaN(10-11)", "about": "Part of a network of reactions for the thermal atomic layer deposition of TaN on itself. The slab was cut from the crystal at rev-vdW-DF2's lattice (a = 5.210, c = 2.913 Å), and is 9.2 Å thick, with its lowest 58% of atoms held and N outermost. In rev-vdW-DF2 it had the lowest surface energy of 12 endings with the film's own formula, of 4 low-index faces that aren't polar, each in its smallest cell. In rev-vdW-DF2's tests of this slab with Cl, CO and an adatom, a finer k-mesh than the energies' moved an energy of adsorption by up to 0.02 eV (0.7%), a wider cell (where the site was the same) by 0.006 eV (0.3%), and more held layers by 0.03 eV (1.1%), where the percentages are of those energies' mean size. Vibrations are taken on a rigid slab, so by the reduced mass the stretch of a bond to one of its N, other than H's, can be a quarter or more too low. The film is taken to be this form of the crystal, though it may grow in another, or be amorphous.", "method": "Plane-wave PAW DFT in our DFT code. rev-vdW-DF2 made the structures and vibrations, from starts that learned potentials proposed, and r²SCAN+rVV10, optB88-vdW and RPBE are single points on those structures. optB88-vdW is close kin to rev-vdW-DF2, so their agreement shows little, and RPBE has no dispersion, so it binds large fragments too weakly. A star marks what is adsorbed. Each fragment is alone in its cell on a clean face, where a film that grows is crowded and rough. Energies are electronic, with no zero-point energy unless they say so. The slab is Ta48N48, with its lowest 56 atoms held, in a cell of 1.12 nm² by 27.5 Å, with a dipole correction. Its k-mesh is 2×2 shifted for structures and 3×3 shifted for energies, which are extrapolated from a Gaussian smearing of 0.2 eV. Each energy had a search for lower electronic states. rev-vdW-DF2's also tested for a magnet, and the other methods have spin only where it found one. Wavenumbers are with the slab held still, so by the reduced mass the stretch of a bond to one of its atoms is too low, by up to about half where that atom is much the lighter. Reactants and products are each at their lowest found, and apart, from runs that aren't among those timed here. Atoms count as bonded within 1.22 times the sum of their covalent radii plus 0.1 Å, and hollows of different stacking aren't told apart.", "search": "The learned potential PET-MAD began 18 scans and 40 guesses with the bonds half made, and refined the lowest, which it also tried at 24 other places. Another learned potential climbed from 32 copies of the lowest tops. DFT tried 4 of the lowest paths, and a lower one may exist. Moves between sites and conformers are taken to be faster than the step. One calculator jumped between all these structures, which is the likely cause of any warning on its trajectory's energy.", "known_errors": ["Against 15 barriers of small molecules on Ru, Rh, Ir and NiAl, derived from measurements (three are those of functionals that match molecular beams, one of them RPBE), the mean absolute error was 0.41 eV (46% of the mean size) in rev-vdW-DF2, 0.50 (55%) in r²SCAN+rVV10, 0.35 (39%) in optB88-vdW and 0.16 (18%) in RPBE. On average rev-vdW-DF2 put the 7 from the gas 0.56 eV (77%) too low, the 5 splittings on the surface 0.29 eV (31%) too low and the 3 recombinations 0.28 eV (22%) too high. In rev-vdW-DF2, 29 differences between them of over 0.2 eV (0.87 on average) were 58% off, and 86% had the right sign. So rev-vdW-DF2 missed our pass mark (0.2 eV and 25%, with differences under 50% off and 85% right in sign). RPBE met it. Trends between faces are barely tested. No measured case had a halogen, a precursor or a large ligand, or was on Mo or a silicide.", "In all 26 whole reactions that were checked against tabulated enthalpies (of metal halides, carbonyls and RuO₄), all four methods put the way from the gaseous precursor to the film too far uphill, by a mean 1.6 to 1.9 eV a molecule (47% to 57% of the mean size). Their spread doesn't show this error, and how it's shared among the steps is unknown.", "A random 162 steps were searched again on PET-MAD alone, about three times as hard and from another seed. In rev-vdW-DF2 its top was over 0.1 eV lower (about 14% of a typical barrier) in 24, and that much higher in 11. Only 10 of the lower ones were converged saddles that lead to the products, and those were at most 0.5 eV lower.", "As a test of the program alone, VASP made r²SCAN+rVV10 single points on the same structures for 1099 steps of smaller fragments without spin. Its barriers differed from our DFT code's by a mean 0.004 eV (0.6% of their mean size), and by at most 0.03."], "outcome": "The top is a saddle that was converged on DFT's forces, with a negative curvature along its mode. DFT relaxations from its two sides gave the structures before and after it. Those could stop at 0.05 eV/Å, so either may be a shelf and no true minimum.", "top_above_the_reactants_eV": {"rev-vdW-DF2": 0.77, "r²SCAN+rVV10": 0.83, "optB88-vdW": 0.75, "RPBE": 0.87, "range": "0.12 eV, 15% of their mean size (0.08 eV without RPBE)"}, "reaction_energy_eV": {"rev-vdW-DF2": -0.01, "r²SCAN+rVV10": 0.02, "optB88-vdW": -0.02, "RPBE": 0.17, "range": "0.19 eV, of values near zero (0.04 eV without RPBE)", "signs": "too near zero to tell"}, "rates": {"about": "By transition-state theory, at kT/h over the highest in free energy of the top and the two sides, with no tunnelling, diffusion or count of equivalent paths. Where two fragments meet, a constant is per site, and is to be multiplied by both coverages. The adsorbate's atoms vibrate harmonically on a rigid slab, with imaginary modes and those under 50 cm⁻¹ raised to that, which understates the entropy of what is loosely bound.", "°C": [200, 300, 400], "forward": {"rev-vdW-DF2_zero_point_change_to_the_top_eV": -0.03, "rev-vdW-DF2_prefactor_over_the_top_at_300_°C_per_s": "5.4e+12", "log10_rate_constant_per_s": {"rev-vdW-DF2": [4.8, 6.2, 7.2], "r²SCAN+rVV10": [4.2, 5.7, 6.8], "optB88-vdW": [5.1, 6.4, 7.4], "RPBE": [3.8, 5.3, 6.5], "range": [1.3, 1.1, 0.9], "range_without_RPBE": [0.9, 0.7, 0.6]}}, "backward": {"rev-vdW-DF2_zero_point_change_to_the_top_eV": -0.03, "rev-vdW-DF2_prefactor_over_the_top_at_300_°C_per_s": "1.1e+13", "log10_rate_constant_per_s": {"rev-vdW-DF2": [5.1, 6.5, 7.5], "r²SCAN+rVV10": [4.7, 6.2, 7.3], "optB88-vdW": [5.2, 6.6, 7.6], "RPBE": [5.9, 7.2, 8.1], "range": [1.2, 1.0, 0.8], "range_without_RPBE": [0.5, 0.4, 0.3]}}}, "in_rev-vdW-DF2": {"apart": {"Ta((CH3)3CNH)(NH)*": "Ta to 1 N and 4 Ta; N to 1 Ta (×2)", "Ta(NH)*": "Ta to 1 N and 4 Ta; N to 2 Ta", "(CH3)3CNH*": "N to 2 Ta"}, "along_the_path": {"before": {"eV_against_the_top_on_the_structures_mesh": -0.76, "parting_Ta1–N15_Å": 2.18, "bonded": "Ta to 1 N and 4 Ta; N to 1 Ta (×2)"}, "top": {"eV_against_the_top_on_the_structures_mesh": 0.0, "parting_Ta1–N15_Å": 3.08, "bonded": "Ta to 1 N and 4 Ta; N to 1 Ta; N to 2 Ta"}, "after": {"eV_against_the_top_on_the_structures_mesh": -0.43, "parting_Ta1–N15_Å": 3.94, "bonded": "Ta to 1 N and 4 Ta; N to 2 Ta (×2)"}}, "at_the_top": {"bonds_to_the_slab_Å": {"Ta1–N(s)": [2.07], "Ta1–Ta(s)": [2.67, 2.88, 3.07, 3.25], "N15–Ta(s)": [2.06], "N17–Ta(s)": [2.11, 2.48]}, "own_bonds_Å": {"C2–C6": 1.53, "C6–C7": 1.54, "C6–C11": 1.54, "C6–N15": 1.48, "Ta1–N17": 1.99}, "bader_charge_e": -0.69, "bader_charges_e": {"Ta1": 0.92, "C2": 0.01, "C6": 0.36, "C7": 0.02, "C11": 0.01, "N15": -1.19, "N17": -1.47}, "work_function_eV": {"clean": 4.28, "with_it": 3.46}, "d_band_centre_of_the_bonded_atoms_when_clean_eV": 0.9, "largest_move_of_a_slab_atom_Å": 0.22, "wavenumbers_cm-1": "119i 49 60 66 88 107 145 160 182 226 236 279 292 338 365 448 452 456 526 560 635 654 719 761 889 898 930 934 1002 1011 1157 1173 1193 1331 1334 1347 1373 1415 1419 1423 1439 1446 1452 2903 2906 2926 2974 2976 2995 3000 3003 3009 3314 3347", "structure_Å": "Ta1 0.00 0.00 1.16; C2 0.80 -3.77 2.68; H3 1.34 -2.81 2.62; H4 1.07 -4.26 3.63; H5 1.13 -4.40 1.85; C6 -0.72 -3.55 2.64; C7 -1.16 -2.68 3.83; H8 -0.90 -3.17 4.78; H9 -0.65 -1.70 3.80; H10 -2.24 -2.51 3.81; C11 -1.44 -4.91 2.70; H12 -2.53 -4.78 2.65; H13 -1.19 -5.44 3.63; H14 -1.12 -5.54 1.85; N15 -1.11 -2.86 1.39; H16 -2.11 -2.60 1.46; N17 -1.19 1.59 0.98; H18 -1.96 1.89 1.59; Ta(s) 1.03 0.31 -1.29; Ta(s) -2.39 0.27 -0.75; Ta(s) -0.35 -2.36 -0.46; Ta(s) -0.25 2.80 -0.48; N(s) 1.35 -1.25 0.19"}}, "run_times": ["a search for a fragment's poses with the learned potential PET-MAD (114 atoms): 961 s on 16 vCPUs (Intel Xeon).", "a search for a step's saddles with the learned potential PET-MAD (114 atoms): 1,899 s on 16 vCPUs (Intel Xeon).", "rev-vdW-DF2 search for a saddle and its ends in our DFT code, with the learned potential PET-MAD choosing the steps, 2 runs (114 atoms): 1,119 to 3,841 s each on 16 vCPUs (AMD EPYC).", "rev-vdW-DF2 relaxation of a slab in our DFT code (96 atoms): 72 s on 16 vCPUs (AMD EPYC).", "rev-vdW-DF2 single point on a slab in our DFT code, with a search for lower electronic states, 3 runs (96 to 114 atoms): 88 to 902 s each on 16 vCPUs (AMD EPYC, Intel Xeon).", "r²SCAN+rVV10 single point on a slab in our DFT code, with a search for lower electronic states, 2 runs (96 to 114 atoms): 280 to 357 s each on 16 vCPUs (AMD EPYC).", "optB88-vdW single point on a slab in our DFT code, with a search for lower electronic states, 2 runs (96 to 114 atoms): 127 to 224 s each on 16 vCPUs (Intel Xeon).", "RPBE single point on a slab in our DFT code, with a search for lower electronic states, 2 runs (96 to 114 atoms): 103 to 115 s each on 16 vCPUs (AMD EPYC, Intel Xeon).", "searches for saddles and their ends with a learned potential, and not DFT (114 atoms): 25 s on one shared H100.", "rev-vdW-DF2 force constants of an adsorbate by finite differences in our DFT code, 3 runs (114 atoms): 1,492 to 2,393 s each on 16 vCPUs (AMD EPYC, Intel Xeon)."]}